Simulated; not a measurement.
{"formula": "CsUVCl6", "space_group": "P312", "property": "effective masses", "method": {"name": "r²SCAN+U+rVV10 without spin–orbit coupling or phonons, as the bare bands' conductivity masses, averaged over each edge's carriers at 300 K", "program": "The DFT code and BoltzTraP2 26.3.1"}, "notes": ["A carrier's mass is the harmonic mean over directions.", "The distance to the next band is the least at one k-point, among the states within 0.1 eV of the edge.", "A density-of-states mass is that of one band with both spins which would hold as many carriers.", "The moments are held in their order, which a real crystal may have lost at 300 K. Another order, even of nearly the same energy, can halve or double a heavy mass.", "Values are capped at 50 mₑ. A heavier mass is only rough, and the interpolation's noise can make it far too light.", "These masses can depend strongly on the U, and with the same U two codes differed by a quarter in one of our tests. Real carriers in such a crystal may hop as small polarons, which are left out.", "In reality an actinide's 5f bands are much changed by spin–orbit coupling and by correlation, which are left out, so the figures for any edge that is made of them are only a rough guide.", "Coordinates of k are in the reciprocal axes of the conventional cell.", "The remaining notes are on the crystal's structure and ground state.", "A partly filled 5f shell has several states in r²SCAN, and a calculation can end in one that is up to 0.1 eV per atom above the lowest, with another gap and another ranking of the magnetic orders. In our tests against measurement, r²SCAN bound uranium's fluorides and chlorides too strongly, by 0.06 to 0.24 eV per atom, and most at its highest valences.", "The ground state's moments on uranium are the spins alone, without the orbital moments that spin–orbit coupling brings. The real moments on uranium, and their order, may be quite different, or they may vanish.", "r²SCAN puts the filled 5f levels of uranium too high and the empty ones too low, so the real gap may be much wider than r²SCAN's, as it was by 1.5 to 2 eV in our tests of three dioxides.", "With spin–orbit coupling a gap in r²SCAN+U+rVV10 is usually too narrow, so it needn't be nearer the real one than the gap without.", "r²SCAN+U+rVV10 can choose the wrong magnetic order, or give one to a crystal that really has none."], "caution": "Some of these results are doubtful; see the notes after them.", "structure": {"cell": {"a": 6.791, "c": 7.721}, "sites": [["Cs", "1a", 0, 0, 0], ["U", "1d", "1/3", "2/3", 0.5], ["V", "1f", "2/3", "1/3", 0.5], ["Cl", "6l", 0.3778, 0.0283, 0.307]], "relaxed_in": "r²SCAN+U+rVV10 (U = 1 eV on V)", "starting_structure": "a calculated one from the Alexandria database"}, "values": {"electron_mass_mₑ": 12, "electron_masses_by_direction_mₑ": {"in the ab plane": 8.5, "along c": "over 50"}, "electron_density_of_states_mass_mₑ": 9.6, "effective_density_of_conduction_states_at_300_K_per_cm3": 7.5e+20, "conduction_bottom_at": "M", "distance_to_the_next_conduction_band_of_its_spin_eV": 0.03, "distance_to_the_conduction_bottom_of_the_other_spin_eV": 0.21, "hole_mass_mₑ": "over 50", "hole_masses_by_direction_mₑ": {"in the ab plane": "over 50", "along c": "over 50"}, "hole_density_of_states_mass_mₑ": 32, "effective_density_of_valence_states_at_300_K_per_cm3": 4.6e+21, "valence_top_at": "near k = (0.33, 0.33, 0.19)", "distance_to_the_next_valence_band_of_its_spin_eV": 0.0, "distance_to_the_valence_top_of_the_other_spin_eV": 1.48}, "ground_state": {"method": "r²SCAN+U+rVV10", "program": "dft", "energy_above_hull_meV_per_atom": 101, "magnetic_order": "ferrimagnetic"}, "notes_on_the_results": {"notes": ["Spin–orbit coupling, which is left out, takes much of r²SCAN+U+rVV10's gap, so the real masses may be far from these, and even several times lighter.", "Electrons, whose edge lies at M: 8.47 mₑ in the ab plane and 150 along c, with a harmonic mean of 12.4. Their density-of-states mass, that of one band with both spins which would hold as many carriers as all their valleys do, is 9.61 mₑ. At the edge's own wavevector, the next band of its spin lies 0.10 eV higher. Among the states within 0.1 eV of the edge, that vertical distance falls to about 0.03 eV. The other spin's edge lies about 0.21 eV higher.", "The valence band comes within 0.02 eV of its top at M too.", "Holes, whose edge lies at a point near k = (0.33, 0.33, 0.19): 210 mₑ in the ab plane and 1800 along c, with a harmonic mean of 300. Their band comes within 0.02 eV of that edge at M, where the gap counts as direct. Their density-of-states mass, that of one band with both spins which would hold as many carriers as all their valleys do, is 32.2 mₑ. At the edge's own wavevector, the next band of its spin lies 0.01 eV lower. Among the states within 0.1 eV of the edge, that vertical distance falls to zero. The other spin's edge lies about 1.48 eV lower.", "The gap of these bands, 1.61 eV, is well under HSE06's, 3.12, so their edges may be other states than the real ones, or have other shapes."], "on_the_method": {"known_error": "We have no test on magnets or on bands as narrow as its electrons' and holes', whose masses depend strongly on the functional and the U, and whose real carriers often hop as small polarons."}}, "run_times": {"this_property": ["r²SCAN+U+rVV10 single point with band energies, 4 runs (9 atoms, 150 k-points, spin-polarised): from 46 s (bands at 33 k-points) to 2.7 min (bands at 320 k-points) on 16 vCPUs, summing to 6.0 min.", "BoltzTraP2, band interpolation and Boltzmann transport (9 atoms, 10 bands, 92 irreducible k-points): 6 s on 4 vCPUs (AMD EPYC).", "Together these used 96 vCPU-minutes."]}}